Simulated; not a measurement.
{"formula": "RbTlIrCl6", "space_group": "P312", "property": "refractive index and optical absorption", "method": {"name": "r²SCAN+rVV10 by independent particles, moved to HSE06's gap, without excitons, local fields, phonons or spin–orbit coupling", "program": "dft", "known_error": "In our test on PbTe, whose gap spin–orbit coupling nearly closes, this method falsely made it a solar cell of 28% efficiency."}, "notes": ["Spin–orbit coupling, which is left out, may change the gap and this spectrum.", "The onsets share the error of HSE06's gap. We have no test on such magnets, and in our tests on 44 magnetic insulators of 3d metals HSE06 missed the measured gap by 0.7 eV on average.", "The remaining notes are on the crystal's structure and ground state.", "With spin–orbit coupling a gap in r²SCAN+rVV10 is usually too narrow, so it needn't be nearer the real one than the gap without.", "r²SCAN+rVV10 can choose the wrong magnetic order, or give one to a crystal that really has none."], "caution": "Some of these results are doubtful; see the notes after them.", "structure": {"cell": {"a": 7.059, "c": 6.468}, "sites": [["Rb", "1a", 0, 0, 0], ["Tl", "1d", "1/3", "2/3", 0.5], ["Ir", "1f", "2/3", "1/3", 0.5], ["Cl", "6l", 0.3984, 0.0634, 0.71]], "relaxed_in": "r²SCAN+rVV10", "starting_structure": "a calculated one from the Alexandria database"}, "values": {"refractive_index_at_long_wavelengths": 2.58, "electronic_permittivity": 6.67, "refractive_index_at_589_nm": 1.53, "refractive_index_at_589_nm_by_polarisation": {"across c": 1.29, "along c": 1.93}, "birefringence_at_long_wavelengths": 0.583, "birefringence_at_589_nm": 0.641, "abbe_number": null, "onset_of_direct_absorption_at_1_per_μm_eV": 0.76, "onset_above_band_gap_eV": 0.05, "onset_of_direct_absorption_at_10_per_μm_eV": 0.76, "direct_absorption_at_589_nm_per_μm": 0.18, "efficiency_of_an_ideal_solar_cell_0.5_μm_thick_by_direct_absorption_percent": 12.3}, "ground_state": {"method": "r²SCAN+rVV10", "program": "dft", "energy_above_hull_meV_per_atom": 107, "magnetic_order": "antiferromagnetic"}, "notes_on_the_results": {"notes": ["Spin–orbit coupling takes much of r²SCAN+rVV10's gap, so this spectrum, which lacks it, may be far from the real one.", "Every transition is moved up by 0.45 eV, which makes the least direct gap 0.76 eV, as in HSE06. The band gap in HSE06 is 0.72 eV, and without phonons nothing is absorbed between the two.", "The transition across r²SCAN+rVV10's least direct gap is weak: its Kane energy 2|p|²/m is 0.02 eV, as a mean over polarisations (0.02 across c and 0.00 along c). No transition at that point up to 3.0 eV higher has a mean Kane energy of 1 eV. But absorption is strong just above that gap, so the transition across the least direct gap doesn't describe the edge.", "Up to 8 eV, the mean ε₂, smoothed by 0.1 eV, has 5 peaks, of which the lowest in energy and the most prominent are 15 at 1.3 eV, 2.5 at 3.4 eV, 4.0 at 5.4 eV and 9.1 at 6.7 eV.", "Light of 589 nm lies above the direct gap, so the index there is the real part of a complex one, which we haven't tested and which can change fast with the wavelength. The mean index rises by 0.6946 from 656 to 486 nm, for an Abbe number of 0.8, which doesn't count, since the crystal absorbs at or near those wavelengths.", "Sunlight (AM1.5G) offers 59.8 mA/cm² above the band gap of 0.72 eV, of which a film 500 nm thick on a mirror, with no reflection at its front, absorbs 31.6. With only the radiative loss of a perfect absorber with that gap, a film's efficiency would be 12.3%. That is as uncertain as the absorption near the edge.", "The shift exceeds the gap that it corrects, so the strength of the absorption near the edge is uncertain. Where that absorption is strong, the index is uncertain too, even at long wavelengths. In a magnet one shift for all transitions is crude, and those within an ion's own shell, which colour many such crystals, are missing. With Tl, spin–orbit coupling could lower the edge by anything from almost nothing to about 1.2 eV, and no value from this spectrum is corrected for that. If p, d or f levels of Tl and Ir form a band edge, spin–orbit coupling mixes them, which can brighten a weak or forbidden transition, though not one that parity forbids.", "The remaining notes are on the crystal's structure and ground state.", "In r²SCAN+rVV10, a gap as narrow as this crystal's is often half the real one, or less."]}, "run_times": {"this_property": ["HSE06 single point with band energies, 2 runs (18 atoms, 18 k-points, spin-polarised): 2.4 min (bands at 3 k-points) and 2.9 min (bands at 5 k-points) on 16 vCPUs (Intel Xeon).", "PBEsol+U single point (18 atoms, 2×2×2 k-mesh, spin-polarised): 12 s on 4 vCPUs (Intel Xeon).", "HSE06 single point (18 atoms, 18 k-points, spin-polarised): 36 s on 16 vCPUs (Intel Xeon).", "r²SCAN+rVV10 single point with independent-particle optics (18 atoms, 196 k-points, 188 bands, k·p interpolation between the k-points, spin-polarised): 2.5 min on 16 vCPUs (Intel Xeon).", "r²SCAN+rVV10 single point with independent-particle optics (18 atoms, 196 k-points, 1 k-point for the optics, 34 empty bands, spin-polarised): 68 s on 16 vCPUs (Intel Xeon).", "Together these used 2.5 vCPU-hours."]}}